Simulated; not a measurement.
{"formula": "Ni4B2S6O25", "space_group": "P-3", "property": "orbital make-up of the electronic states", "method": {"name": "r²SCAN+U (U = 2.4 eV on Ni), with Löwdin's projections of the states", "program": "our DFT code", "known_error": "In our tests on eleven compounds of Cr to Ni, VASP's U, which acts on other orbitals than our DFT code's, gave the d states 1 to 9 points more of the valence edge, in one made the lowest empty state another band's, and moved the d states' centre up by up to 0.4 eV and the anion's p down by up to 0.6 in the five where those were compared, while another choice of orbitals often changes a share by 10 to 60% of itself."}, "notes": ["Our DFT code projects the states on free atoms' orbitals, made orthogonal by Löwdin's method, and our own script averages over energy, so counts and shares are approximate.", "A shell's centre is the mean energy of the middle 80% of its filled states, over all its element's atoms, and its marks are the means around their 10% and 90% points. Its count includes its share of the bonds, so a formally empty shell has one too.", "Energies are from the valence-band top, and states are counted down to −12 eV. A shell may have gaps between its marks, so its centre is a mean and needn't be a level. Weight in a distant band can pull a mark far out, and the centre too.", "The U lowers the filled states of the shell that it acts on and raises the empty ones, so these figures depend on its size.", "The shares of the highest filled and the lowest empty state are means over any states that are degenerate with them. Those within 0.3 eV can differ, since a flatter band nearby can outweigh that state.", "The rest of the states lies in shells that aren't named, such as most elements' outer s, or in no orbital, as between the atoms. Most metals' empty p shells aren't projected on, so their neighbours' counts and shares take in part of that weight.", "The remaining notes are on the crystal's structure and ground state.", "In our tests on oxides of divalent Mn or Ni, the gap in r²SCAN with a U was mostly too narrow, by up to 1.8 eV.", "r²SCAN+U can choose the wrong magnetic order, or give one to a crystal that really has none."], "caution": "Some of these results are doubtful; see the notes after them.", "values": {"filled_shells": {"Ni 3d": {"electrons_per_atom": 8.2, "centre_eV": -2.45, "lower_mark_eV": -5.1, "upper_mark_eV": -0.8}, "B 2p": {"electrons_per_atom": 1.2, "centre_eV": -7.34, "lower_mark_eV": -10.3, "upper_mark_eV": -2.8}, "S 3p": {"electrons_per_atom": 1.2, "centre_eV": -6.67, "lower_mark_eV": -8.6, "upper_mark_eV": -3.2}, "O 2p": {"electrons_per_atom": 4.9, "centre_eV": -3.39, "lower_mark_eV": -8.0, "upper_mark_eV": -0.6}}, "shares_within_0.3_eV_of_the_valence_band_top_percent": {"O 2p": 92, "Ni 3d": 7, "the rest": 1}, "shares_within_0.3_eV_of_the_conduction_band_bottom_percent": {"Ni 3d": 87, "O 2p": 7, "S 3p": 1, "the rest": 5}, "shares_of_the_highest_filled_state_percent": {"O 2p": 92, "Ni 3d": 7, "the rest": 1}, "shares_of_the_lowest_empty_state_percent": {"Ni 3d": 86, "O 2p": 7, "S 3p": 3, "the rest": 4}, "other_spins_edge_below_the_valence_band_top_eV": 0.17, "other_spins_edge_above_the_conduction_band_bottom_eV": 2.07, "top_and_bottom_have_opposite_spins": true}, "structure": {"cell": {"a": 7.945, "c": 7.464}, "sites": [["Ni", "2d", "1/3", "2/3", 0.0503], ["Ni", "2d", "1/3", "2/3", 0.4425], ["B", "2c", 0, 0, 0.1803], ["S", "6g", 0.0432, 0.3545, 0.7477], ["O", "1a", 0, 0, 0], ["O", "6g", 0.0593, 0.8648, 0.262], ["O", "6g", 0.117, 0.599, 0.2471], ["O", "6g", 0.1555, 0.429, 0.5844], ["O", "6g", 0.1593, 0.421, 0.9107]], "relaxed_in": "r²SCAN+U (U = 2.4 eV on Ni)", "starting_structure": "a calculated one from the Open Quantum Materials Database"}, "ground_state": {"method": "r²SCAN+U", "program": "our DFT code", "energy_above_hull_meV_per_atom": 0, "magnetic_order": "ferromagnetic", "kind_of_order_is_decided_in_this_method": false}, "notes_on_the_results": {"notes": ["What a shell has below the lowest energy that is counted, as in the 2s bands of N, O and F, is left out, so its count can be short. That limit may run through a band here, so the marks and centres of B 2p may depend on it.", "The remaining notes are on the crystal's structure and ground state.", "The magnetic order is undecided, since the lowest states are too close to rank with confidence."]}, "run_times": {"this_property": ["Our DFT code, r²SCAN+U single point with density of states (37 atoms, 4×4×4 k-mesh, 8×8×8 k-mesh for the density of states, spin-polarised): 2.0 min on 16 vCPUs (AMD EPYC)."]}}